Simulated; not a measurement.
{"formula": "GdFeO3", "space_group": "Pnma", "property": "the elastic constants, and the bulk, shear and Young's moduli", "method": {"name": "small strains, starting from the crystal as relaxed in rVV10", "program": "VASP 6.6.1", "run_in": "rVV10", "as_run": ["VASP strained the relaxed crystal, in rVV10."], "in_general": "The cell is strained slightly along each independent direction, its atoms are relaxed, and the elastic constants are read from the stresses, in the ground state's own method and magnetic order. The moduli are Hill's means for a dense polycrystal at 0 K. They say how a perfect crystal gives at first, and nothing of when it yields or breaks. Our DFT code, VASP or ABINIT gives the forces and stresses, and our own scripts fit the constants to them. Outside our DFT code they also relax the atoms, and they correct VASP's stress for its cutoff."}, "notes": ["VASP strained the relaxed crystal, in rVV10."], "values": {"bulk_modulus_in_GPa": 168, "shear_modulus_in_GPa": 68, "Young's_modulus_in_GPa": 180}, "structure": {"cell": {"a": 5.711, "b": 7.699, "c": 5.374}, "sites": [["Gd", "4c", 0.0683, 0.25, 0.4826], ["Fe", "4a", 0, 0, 0], ["O", "4c", 0.465, 0.25, 0.605], ["O", "8d", 0.1959, 0.5538, 0.6946]], "relaxed_in": "rVV10", "starting_structure": "a measured one from the Crystallography Open Database"}, "notes_on_the_results": {"notes": ["Elastic constants in GPa (atoms relaxed under strains of about 1%, x along a and y in the plane of a and b): C₁₁ = 251, C₁₂ = 139, C₁₃ = 126, C₂₂ = 236, C₂₃ = 119, C₃₃ = 256, C₄₄ = 76.6, C₅₅ = 54.9, C₆₆ = 99.0.", "A polycrystal, by Hill's mean: bulk modulus 168 GPa, shear modulus 68.1 GPa, Young's modulus 180 GPa, Poisson's ratio 0.32."]}, "run_times": {"this_calculation": ["The learned potential PET-OMat, finite-difference Hessian to precondition DFT's relaxation, 7 runs (20 atoms): 13 to 16 s each on 4 vCPUs (AMD EPYC), summing to 99 s.", "VASP, rVV10 relaxation in a fixed cell for the elastic constants, 7 runs (20 atoms, 240 k-points, spin-polarised): from 20 min (3 steps) to 2.6 h (6 steps) on 32 vCPUs (AMD EPYC), summing to 11 h.", "Together these used 367 vCPU-hours."]}}